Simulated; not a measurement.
{"film": "amorphous In–Ga–Zn oxide (In:Ga:Zn = 1:4:1)", "defect": "one added H", "method": "Plane-wave PAW DFT in VASP 6.6.1, with the potentials In_d, Ga_d_GW, Zn, O and H, at 450 eV, in a periodic amorphous cell of about 72 metal atoms, made self-consistent at the one k-point (¼, ¼, ¼). Each run begins with a rough one in PBEsol, which in a charged cell gives a BRMIX warning, as it starts from neutral atoms. Every run is a single point at a structure that r²SCAN relaxed in our DFT code, in a cell that a learned potential had quenched. A defect's structure is a minimum from a search about one site. It needn't be the lowest there, nor its charge the stable one. The cell has one defect for about 100 O, and a uniform background cancels any charge. Its O are matched to the perfect film's by the least movement, which also names any vacant site, and a distance from the defect is from the nearest of that site and its H. r²SCAN and LAK are meta-GGAs, and HSE06 is a screened hybrid. A shift is a core electron's binding energy, as XPS sees it, less its element's mean in the perfect cell. An initial-state shift has no hole, and is that of the depth of r²SCAN's 1s level, for the metals too. A shift with the hole comes from the cost in total energy of taking an electron from one atom's O 1s, In 3d, Ga 2p or Zn 2p shell and out of the cell, while the valence electrons relax, without spin, and the atoms and the other core electrons are held. That cost less the 1s level's depth is set against its mean over eight O, or two atoms of that metal, drawn at random from the perfect cell, and the difference is added to the initial-state shift. A defect's cell is aligned with the perfect one on the levels of the half of the atoms that lie furthest from the defect. The atoms described are any hydroxyl's O, the nearest metal to any H on metal and, where electrons are trapped, the nearby metal or pair of metals whose spheres gain most s electrons in r²SCAN. Beside an H, those must also match the metals that hold the electrons in our DFT code. If that leaves no O or no metal, the most changed one is added, which is that within 4 Å whose 1s level the defect moves most, up or down. In, Ga and Zn count as bonded to O within 2.65, 2.35 and 2.5 Å, and to H within 2.45, 2.2 and 2.25, and H to O within 1.3.", "film's_making": "The film is modelled by 8 cubic, periodic and stoichiometric cells of 174 atoms, with no surface and no hydrogen of their own. A learned potential cooled each from a melt, at 10 K/ps from 1,900 to 700 K, at no pressure. r²SCAN relaxed the cells to zero pressure, though a cube keeps a shear stress of about 1 GPa, and aged them: it put a vacancy (neutral, and +2) or a proton at each O, or a hydride beside each metal atom, relaxed, undid that and relaxed again, and kept any form that was over 0.04 eV lower with no O–O or metal–metal bond. A wider search can still find lower ones. A sputtered or ALD film isn't made so, and its structure may differ.", "known_errors": "An initial-state shift can have the wrong sign beside a defect: in our first 450 or so defects, r²SCAN's hole added 0.4 to 1.0 eV at a hydroxyl, and took 0.3 to 1.0 eV from a metal with trapped electrons, 0.2 ± 0.1 from a hydride's metal and 0.1 ± 0.2 from an O beside a vacancy. Beside a charged defect that was alone, with no free carriers, the shifts would be roughly 0.2 eV higher for each positive charge and lower for each negative one, which can be 100% of them, and that isn't added. The few drawn atoms leave the zero of the shifts with a hole unsure by about 0.04 eV, or 8% of a shift of 0.5 eV. In five defects' cells, a cutoff of 600 eV or four k-points moved r²SCAN's shifts by at most 0.01 eV, or 2% of their mean size. Between gases, such shifts were within about 5% of those of PySCF with all electrons, though each metal had only two or three gases. No larger cell was tried, and no second code has repeated a film.", "lab_check": "Against hydroxyls' measured O 1s shifts in eight crystalline hydroxides and oxyhydroxides, r²SCAN's were 14% (0.16 eV) off on average, mostly too small, which passes our bar of 25%. LAK's and HSE06's were 12% off. In amorphous InGaZnO₄, ZnGa₂O₄ and ZnAl₂O₄, seven separations of O 1s from a metal's line, less the same in that metal's own oxide, were 92% (0.23 eV) off in r²SCAN, which misses that bar, though the sources themselves scatter by 0.1 to 0.3 eV. The shifts of metal–metal bonds in GaSe and InSe had the right sign and were 33% too small, but are too few for a test. No shift at a vacancy or a hydride was checked.", "series": "XPS shifts: added H atoms in amorphous In–Ga–Zn oxide (In:Ga:Zn = 1:4:1)", "cell": {"name": "cell 5, site 133", "atoms_with_no_defect": "In12 Ga48 Zn12 O102", "side_Å": 12.86, "film's_density_g/cm³": 5.53}, "charge": "+1", "hydrogen_is": "a hydroxyl", "atoms_within_4_Å_of_the_defect_or_described_below,_by_their_numbers_in_this_cell,_xyz_in_Å": "H 174: 0.00 0.00 0.00; O 92: -0.52 -0.63 -0.56; O 84: 0.73 1.18 0.81; Zn 66: -0.01 0.32 2.52; Ga 55: -0.81 2.34 0.60; Ga 35: -1.93 -1.75 -0.18; Zn 70: 0.03 -1.34 -2.27; Ga 51: 2.38 1.21 -0.10; O 133: -0.75 2.50 -1.31; O 75: 1.44 -1.60 1.99; O 161: 2.99 -0.51 -0.37; Ga 58: 2.46 -2.02 0.51; O 111: -1.26 1.81 2.36; O 170: 2.10 1.80 -1.84; O 98: -3.00 -0.92 1.21; O 102: -1.18 -3.17 0.90; O 160: -2.79 2.12 0.11; O 107: 1.71 -0.93 -2.98; O 116: -1.02 -2.96 -1.74; O 90: 1.46 -3.33 -0.30; O 153: -0.81 -1.23 3.36; O 104: -3.24 -1.17 -1.40; O 166: -1.25 -0.38 -3.53; Zn 65: -0.10 -2.82 2.55; Ga 59: 0.79 3.06 -2.17; Zn 60: -1.35 1.57 -3.34; Ga 22: -3.82 0.75 0.82", "atoms": [{"line": "O 1s of atom 92", "is": "a hydroxyl's O", "neighbours_(and_how_many_O_each_metal_has)": "Ga at 1.84 Å (5 O), Zn at 1.93 Å (4 O); H at 0.993 Å", "from_the_defect_Å": 0.99, "in_the_perfect_film": "Ga at 1.82 Å (5 O), Zn at 1.92 Å (4 O), Zn at 2.03 Å (5 O)", "moved_from_there_Å": 0.38, "initial-state_shift_in_r²SCAN_eV": 0.05, "of_which_the_change_from_the_perfect_film_eV": 0.89, "shift_with_the_hole_eV": {"r²SCAN": 0.8, "LAK": 0.92, "HSE06": 0.77}}, {"line": "Ga 2p of atom 35", "is": "the most changed metal within 4 Å", "neighbours": "O at 1.84, 1.88, 1.93, 1.94 and 2.17 Å; nearest metal Zn at 2.90 Å", "from_the_defect_Å": 2.62, "in_the_perfect_film": "O at 1.82, 1.88, 1.95, 1.98 and 2.14 Å; nearest metal Zn at 2.76 Å", "moved_from_there_Å": 0.05, "initial-state_shift_in_r²SCAN_eV": 0.22, "of_which_the_change_from_the_perfect_film_eV": 0.39, "shift_with_the_hole_eV": {"r²SCAN": 0.23, "LAK": 0.26, "HSE06": 0.23}}], "other_atoms_within_4_Å": {"columns": "the atom (and its neighbours), its distance from the defect in Å, its initial-state shift in r²SCAN, and the change in that from the perfect film, in eV", "rows": ["O 84 (Ga2Zn) 1.61 -0.10 0.72", "Zn 66 (5 O) 2.54 -0.10 0.32", "Ga 55 (5 O) 2.55 -0.16 0.24", "Zn 70 (4 O) 2.63 0.21 -0.04", "Ga 51 (4 O) 2.67 -0.26 0.25", "O 133 (Ga3Zn) 2.92 -0.12 -0.03", "O 75 (Ga2Zn2) 2.93 -0.03 -0.24", "O 161 (Ga2Zn) 3.05 -0.34 0.04", "Ga 58 (4 O) 3.23 -0.58 -0.08", "O 111 (Ga2Zn) 3.23 -0.20 0.40", "O 170 (InGa3) 3.32 -0.21 -0.10", "O 98 (Ga3) 3.36 0.52 0.22", "O 102 (Ga3Zn) 3.50 0.25 0.10", "O 160 (Ga3) 3.50 0.18 0.32", "O 107 (Ga2Zn) 3.56 0.07 0.12", "O 116 (Ga3Zn) 3.58 0.47 0.16", "O 90 (Ga3) 3.65 -0.28 -0.04", "O 153 (GaZn2) 3.67 -0.57 0.10", "O 104 (Ga3) 3.72 -0.20 0.10", "O 166 (Ga2Zn2) 3.76 0.59 0.06", "Zn 65 (5 O) 3.80 -0.12 -0.11", "Ga 59 (4 O) 3.83 -0.16 -0.08", "Zn 60 (5 O) 3.93 0.37 0.07", "Ga 22 (4 O) 3.98 0.41 0.14"]}, "initial-state_shifts_in_r²SCAN_of_the_cell's_101_O_other_than_a_hydroxyl's": {"mean_change_from_the_perfect_film_of_the_15_within_4_Å_eV": 0.13, "greatest_eV": {"here": 1.16, "at_the_same_sites_in_the_perfect_film": 1.21}, "number_over_+0.8_eV": {"here": 3, "at_the_same_sites_in_the_perfect_film": 3}}, "rough_addition_to_the_shifts_beside_the_defect_if_it_were_alone,_with_no_background_or_free_carriers,_as_a_point_charge_in_the_film's_calculated_static_permittivity_eV": 0.22, "mean_seconds_for_one_hole_on_16_vCPUs,_with_the_last_two_starting_from_r²SCAN's_orbitals": {"the start in PBEsol": 238, "r²SCAN": 410, "LAK": 399, "HSE06": 2820}, "run_times": ["r²SCAN ground state, with core levels and field gradients, in VASP, 2 runs (174 to 175 atoms): 339 to 490 s each on 16 vCPUs (AMD EPYC, Intel Xeon).", "single points with a core hole in r²SCAN, then LAK, then HSE06, in VASP, 2 runs (175 atoms): 3,835 to 3,902 s each on 16 vCPUs (AMD EPYC, Intel Xeon).", "LAK ground state, with core levels and field gradients, in VASP (175 atoms): 962 s on 16 vCPUs (Intel Xeon).", "HSE06 ground state, with core levels and field gradients, in VASP (175 atoms): 2,252 s on 16 vCPUs (Intel Xeon)."]}